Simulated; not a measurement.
{"fragment": "HCO", "formula": "CHO", "covered_by": "F*, 8 in the cell, or 7.1 a nm²", "face": "Mo(110)", "about": "Part of a network of reactions for the thermal atomic layer deposition of Mo on itself. The slab was cut from the crystal at rev-vdW-DF2's lattice (a = 3.149 Å), and is 6.7 Å thick, with its lowest 50% of atoms held. In rev-vdW-DF2's tests of this slab with Cl, CO and an adatom, a finer k-mesh than the energies' moved an energy of adsorption by up to 0.03 eV (1.5%), a wider cell (where the site was the same) by 0.02 eV (0.8%), and more held layers by 0.02 eV (0.9%), where the percentages are of those energies' mean size. ", "method": "Plane-wave PAW DFT in our DFT code. rev-vdW-DF2 made the structures and vibrations, from starts that learned potentials proposed, and r²SCAN+rVV10, optB88-vdW and RPBE are single points on those structures. optB88-vdW is close kin to rev-vdW-DF2, so their agreement shows little. RPBE has no dispersion, so it binds large fragments too weakly, to the slab and to each other. A star marks what is adsorbed. Energies are electronic, with no zero-point energy unless they say so. PET-MAD ran with D3 dispersion. The slab is Mo64, with its lowest 32 atoms held, in a cell of 1.12 nm² by 22.5 Å, with a dipole correction. Its k-mesh is 2×2 shifted for structures and 3×3 for energies, which are extrapolated from a Gaussian smearing of 0.2 eV. Each energy had a search for lower electronic states. rev-vdW-DF2's also tested for a magnet, and the other methods have spin only where it found one. In a bond or a structure the slab's atoms are marked (s) and the layer's (l), and z is from the slab's highest atom under the layer alone. Atoms count as bonded within 1.22 times the sum of their covalent radii plus 0.1 Å, and hollows of different stacking aren't told apart. Wavenumbers are with the slab held still, so by the reduced mass the stretch of a bond to one of its atoms is too low, by up to about half where that atom is much the lighter. The layer is held still too, so the stretch of a heavy atom's bond to one of its light atoms can be several times too low. The layer's copies are spectators, and whatever the equation names is added to them. Every structure has that same count, which stay whole on the slab but are arranged anew, and its energy is taken against the layer alone, as its own search arranged it, which needn't be the lowest way. What is added can squeeze the spectators into the rest of a small cell, which can cost more than on a wide face at this coverage. Only a metal atom that is added, bare or in a complex, may bond to spectators, and not if one of its ligands is their like. Any other bond to one counts as another species, and so as another step. Whether such a layer would form, or last at a process's temperature, isn't tested here.", "the_layer_alone_in_rev-vdW-DF2": {"copies_by_their_bonds": {"F to 2 Mo": 8}}, "known_errors": ["Against 9 binding energies of H, O and small molecules on Ru, Rh and Ir, derived from measurements, the mean absolute error was 0.33 eV (29% of the mean size) in rev-vdW-DF2, 0.49 (43%) in r²SCAN+rVV10, 0.33 (29%) in optB88-vdW and 0.29 (25%) in RPBE. In rev-vdW-DF2, all of them were too strong. RPBE's error is mostly that of NH₃ and two alkanes, which it binds too weakly or not at all. In rev-vdW-DF2, 7 differences between them of over 0.2 eV (0.61 on average) were 25% off, and 100% had the right sign. So rev-vdW-DF2 missed our pass mark (0.2 eV and 25%, with differences under 50% off and 85% right in sign). Trends between faces are barely tested. No measured case had a halogen, a precursor or a large ligand, or was on Mo or a compound.", "That check is of clean faces. Among spectators only two values were checked, water's binding among O on Ru and CO's barrier to burning among O on Rh (with 0.44 of a layer, against the measured 0.5), and the mean absolute error was 0.18 eV (20% of the mean size) in rev-vdW-DF2, 0.33 (37%) in r²SCAN+rVV10, 0.18 (21%) in optB88-vdW and 0.27 (30%) in RPBE. These are too few for a pass.", "A lower arrangement may exist. A fragment that is no step's reactant has seldom had such a start.", "Of 161 random states and tops on covered faces, a search twice as long from another seed found one lower by over 0.1 eV for 29 (18%), by 1.12 eV at most, and only a higher one for 25. It found one for 1 of the 2 that had none.", "In 14 random cases with no spin in the narrower cells, VASP's r²SCAN+rVV10 gave the saddles' heights over their two ends within 0.008 eV of this program's on average (1.0% of their mean size), and 0.04 eV at worst."], "search": "The learned potential PET-MAD relaxed 72 starts, and then 48 changes to the lowest. Some were set aside, as it broke up (8 starts). Another learned potential relaxed the lowest again. DFT relaxed 5 of the proposed structures.", "reaction": "CH4(g) + H2O(g) → HCO* + 2.5 H2(g)", "its_energy_eV": {"covered": {"rev-vdW-DF2": 0.67, "r²SCAN+rVV10": 0.6, "optB88-vdW": 0.68, "RPBE": 1.61, "range": "1.01 eV, 113% of their mean size (0.08 eV without RPBE)", "signs": "agree"}, "clean": {"rev-vdW-DF2": 0.19, "r²SCAN+rVV10": 0.25, "optB88-vdW": 0.16, "RPBE": 0.96}}, "rise_from_the_clean_face_eV": {"rev-vdW-DF2": 0.48, "r²SCAN+rVV10": 0.35, "optB88-vdW": 0.52, "RPBE": 0.65, "range": "0.30 eV, 60% of their mean size (0.17 eV without RPBE)", "signs": "agree"}, "in_rev-vdW-DF2": {"bonded": "C to 3 Mo; O to 2 Mo", "bonded_on_the_clean_face": "C to 3 Mo; O to 2 Mo", "bonds_to_the_slab_Å": {"C1–Mo(s)": [2.18, 2.28, 2.29], "O3–Mo(s)": [2.1, 2.14]}, "own_bonds_Å": {"C1–H2": 1.1, "C1–O3": 1.4}, "bader_charge_e": -1.06, "bader_charges_e": {"C1": -0.09, "H2": 0.09, "O3": -1.06}, "work_function_eV": {"the_layer_alone": 5.54, "with_it": 5.38}, "wavenumbers_cm-1": "170 252 296 380 525 732 926 1195 2968", "to_the_nearest_spectators_Å": ["C1–F(l) 2.90", "O3–F(l) 2.97", "C1–F(l) 3.02"], "structure_Å": "C1 0.00 0.00 1.52; H2 0.28 -0.21 2.56; O3 -0.90 1.07 1.45; Mo(s) -1.32 -1.18 0.07; Mo(s) 1.27 -0.95 0.02; Mo(s) 0.60 1.61 0.01; Mo(s) -2.23 1.71 -0.05; F(l) 1.87 -2.21 1.62; F(l) 0.87 3.47 1.48; F(l) -2.80 -1.12 1.62"}, "run_times": ["a search for a fragment's layers with the learned potential PET-MAD (90 atoms): 5,253 s on 16 vCPUs (AMD EPYC).", "anneals by molecular dynamics, and relaxations with a learned potential, and not DFT (72 atoms): 98 s on one shared H100.", "relaxations with a learned potential, and not DFT, 2 runs (72 to 75 atoms): 1 to 2 s each on one shared H100.", "rev-vdW-DF2 relaxation of a slab in our DFT code, 10 runs (72 to 75 atoms): 40 to 630 s each on 16 vCPUs (AMD EPYC, Intel Xeon).", "rev-vdW-DF2 single point on a slab in our DFT code, with a search for lower electronic states, 3 runs (72 to 75 atoms): 21 to 983 s each on 16 vCPUs (AMD EPYC, Intel Xeon).", "a search for a fragment's poses with the learned potential PET-MAD (67 atoms): 72 s on 16 vCPUs (AMD EPYC).", "a search for a fragment's poses among spectators with the learned potential PET-MAD (75 atoms): 311 s on 16 vCPUs (Intel Xeon).", "r²SCAN+rVV10 single point on a slab in our DFT code, with a search for lower electronic states, 2 runs (72 to 75 atoms): 111 to 163 s each on 16 vCPUs (AMD EPYC).", "optB88-vdW single point on a slab in our DFT code, with a search for lower electronic states, 2 runs (72 to 75 atoms): 48 to 104 s each on 16 vCPUs (AMD EPYC, Intel Xeon).", "RPBE single point on a slab in our DFT code, with a search for lower electronic states, 2 runs (72 to 75 atoms): 32 to 89 s each on 16 vCPUs (AMD EPYC, Intel Xeon).", "rev-vdW-DF2 force constants of an adsorbate by finite differences in our DFT code (75 atoms): 452 s on 16 vCPUs (Intel Xeon)."]}